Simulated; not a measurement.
{"formula": "Ca2AgZn16", "space_group": "R3m", "property": "orbital make-up of the electronic states", "method": {"name": "r²SCAN, with Löwdin's projections of the states", "program": "our DFT code", "known_error": "In our tests on 61 crystals, our DFT code and VASP agreed within 0.05 eV on a centre and 1 point on a share nine times in ten, but another choice of orbitals often changes a share by 10 to 60% of itself, and typically moves a centre by 0.1 eV, or by 0.3 for an early metal's d and 0.7 for a metal's p."}, "notes": ["Our DFT code projects the states on free atoms' orbitals, made orthogonal by Löwdin's method, and our own script averages over energy, so counts and shares are approximate.", "A shell's centre is the mean energy of the middle 80% of its filled states, over all its element's atoms, and its marks are the means around their 10% and 90% points. Its count includes its share of the bonds, so a formally empty shell has one too.", "In our tests against measurement (in arXiv:1505.05245 and arXiv:2007.11150), r²SCAN put the d states of Zn and Cd 1.6 to 3.2 eV too high.", "Energies are from the Fermi level, and states are counted down to −12 eV, or −17 for Zn 3d. A shell may have gaps between its marks, so its centre is a mean and needn't be a level. Weight in a distant band can pull a mark far out, and the centre too.", "Densities of states are of both spins, and are converged to about 5%, except beside narrow peaks and in dips. Those at the Fermi level are averaged over about 0.1 eV, so beside a steep edge they take in its tail.", "The empty d shell of Ca is projected on for the shares, and not for the counts.", "The d shell of Ca is wide enough to take in part of the neighbours' states, so its weight at the Fermi level can be too high."], "caution": "Some of these results are doubtful; see the notes after them.", "values": {"filled_shells": {"Ag 4d": {"electrons_per_atom": 9.9, "centre_eV": -5.35, "lower_mark_eV": -6.7, "upper_mark_eV": -4.4}, "Zn 3d": {"electrons_per_atom": 10.0, "centre_eV": -7.76, "lower_mark_eV": -8.4, "upper_mark_eV": -7.2}}, "states_at_the_fermi_level_per_eV_per_atom": 0.29, "mean_states_per_eV_per_atom_in_ranges_from_the_fermi_level": {"−1.5 to 0 eV": 0.31, "−0.3 to 0 eV": 0.29, "0 to 0.3 eV": 0.3, "0 to 1.5 eV": 0.23}, "shares_at_the_fermi_level_percent": {"Ca 3d": 22, "Zn 3d": 2, "Ag 4d": 1, "the rest": 75}, "states_at_the_fermi_level_per_eV_per_atom_of_its_element": {"Ca 3d": 0.61, "Ag 4d": 0.037, "Zn 3d": 0.007}}, "structure": {"cell": {"a": 8.992, "c": 12.989}, "sites": [["Ca", "3a", 0, 0, 0], ["Ca", "3a", 0, 0, 0.3187], ["Ag", "3a", 0, 0, 0.5596], ["Zn", "3a", 0, 0, 0.7662], ["Zn", "9b", 0.1631, 0.8369, 0.1462], ["Zn", "9b", 0.1682, 0.8318, 0.492], ["Zn", "9b", 0.1699, 0.8301, 0.8379], ["Zn", "18c", 0.0364, 0.3694, 0.3251]], "relaxed_in": "r²SCAN", "starting_structure": "a calculated one from the Alexandria database"}, "ground_state": {"method": "r²SCAN", "program": "our DFT code", "energy_above_hull_meV_per_atom": 14, "magnetic_order": "none"}, "notes_on_the_results": {"notes": ["Within 1.5 eV of the Fermi level the density of states, per eV and atom and averaged over about 0.1 eV, is highest (0.35) at −1.35 eV. Within 1.5 eV of the Fermi level it is lowest (0.18) at +1.25 eV.", "The rest of the states lies in shells that aren't named, such as most elements' outer s, or in no orbital, as between the atoms. At the Fermi level it is so large that the named shells are a poor description. Most metals' empty p shells aren't projected on, so their neighbours' counts and shares take in part of that weight."]}, "run_times": {"this_property": ["Our DFT code, r²SCAN single point with density of states, 2 runs (19 atoms, 6×6×6 k-mesh, 10×10×10 k-mesh for the density of states): 83 to 94 s each on 16 vCPUs (AMD EPYC).", "Of these, the runs added for the analysis of the shells (methods run: r²SCAN) used 25 vCPU-minutes.", "Of these, the runs added for the analysis of the Fermi level (methods run: r²SCAN) used 22 vCPU-minutes.", "A calculation may also rest on runs that weren't added for it."]}}